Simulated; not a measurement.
{"formula": "AlSiCN", "space_group": "P3m1", "property": "spontaneous polarisation and its reversal", "method": {"name": "r²SCAN, by the Berry phase along a path from a relaxed non-polar structure, at 0 K", "program": "The DFT code, with our own scripts for that structure, the path, the branch and the barrier", "known_error": "No measurement tests this route's polarisation, but those of 22 ferroelectric phases were typically 28% from the measured ones in our tests."}, "notes": ["The polarisation by this route is the change from the reference, a non-polar structure halfway to the reversed crystal, on the one branch that the Berry phase follows over 6 points of a path from there to the crystal, which are interpolated and not relaxed. It is the charge that this route carries, and one that moves other atoms, or turns whole molecules, can give another size or the opposite sign.", "The reference was relaxed with its symmetry held, and is given with its own axes, origin and order of sites.", "The shifts of the crystal's sites run from the reference to the crystal, and are measured from the mean of the N atoms.", "The reference is the top of the path. Another route could be easier.", "The ideal field comes from the path's steepest slope of the energy against the polarisation, with the whole crystal turning over at once. Real crystals switch at far lower fields, by moving the walls between domains, if they don't break down first.", "The remaining notes are on the crystal's structure and ground state.", "The gap in r²SCAN is typically 20 to 30% too narrow, by our tests."], "caution": "Some of these results are doubtful; see the notes after them.", "structure": {"cell": {"a": 3.091, "c": 5.022}, "sites": [["Al", "1a", 0, 0, 0], ["Si", "1b", "1/3", "2/3", 0.4894], ["C", "1a", 0, 0, 0.6011], ["N", "1b", "1/3", "2/3", 0.1293]], "relaxed_in": "r²SCAN", "starting_structure": "a calculated one from the Materials Project"}, "values": {"spontaneous_polarisation_μC_per_cm2": null, "switching_barrier_upper_bound_meV_per_atom": 309, "polar_well_depth_upper_bound_meV_per_atom": null, "ideal_switching_field_upper_bound_MV_per_cm": 50.6, "polarisation_by_this_route_μC_per_cm2": 159, "its_components_along_the_axes_μC_per_cm2": {"c": -159}, "quanta_between_branches_μC_per_cm2": {"c": 194}, "shifts_along_the_polarisation_Å": {"Al": 0.65, "Si": 0.7, "C": 0.14, "N": 0.0}, "reference_band_gap_eV": 1.53, "reference_energy_above_the_crystal_meV_per_atom": 309, "reference_structure": {"space_group": "P-6m2", "cell": {"a": 3.198, "c": 4.517}, "sites": [["Al", "1a", 0, 0, 0], ["Si", "1d", "1/3", "2/3", 0.5], ["C", "1b", 0, 0, 0.5], ["N", "1c", "1/3", "2/3", 0]]}}, "ground_state": {"method": "r²SCAN", "program": "dft", "energy_above_hull_meV_per_atom": 38, "magnetic_order": "none"}, "notes_on_the_results": {"notes": ["The polarisation is given as this route's and not as the crystal's, since the route breaks covalent bonds of N and Si, and so doesn't show that a field could reverse the crystal.", "The path has a gap at every point that was calculated.", "Another reference, in space group P4/mmm, lies 578 meV per atom above the crystal. It gives no polarisation, since it has no gap, or one under 0.15 eV, in r²SCAN (whose gaps are usually too narrow).", "The reference lies so high that it says little of how firmly the crystal is polar, and no depth is given for the polar well."]}, "run_times": {"this_property": ["r²SCAN relaxation, 4 runs (4 atoms): from 5 s (245 k-points, 6 steps) to 9 s (1,176 k-points, 6 steps) on 4 vCPUs, summing to 26 s.", "r²SCAN relaxation (4 atoms, 6,358 k-points, 5 steps): 8 s on 16 vCPUs (AMD EPYC).", "r²SCAN single point (4 atoms, 1,152 k-points): 6 s on 4 vCPUs (AMD EPYC).", "r²SCAN single point with band energies, 3 runs (4 atoms, 245 k-points): from 4 s (bands at 18 k-points) to 5 s (bands at 10 k-points) on 4 vCPUs, summing to 14 s.", "r²SCAN single point with Berry-phase polarisation, 6 runs (4 atoms, 968 k-points): 5 to 7 s each on 4 vCPUs (AMD EPYC), summing to 36 s.", "Together these used 7.6 vCPU-minutes."]}}